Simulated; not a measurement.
{"formula": "C28H36S2", "space_group": "P-1", "property": "orbital make-up of the electronic states", "method": {"name": "r²SCAN+rVV10, with Löwdin's projections of the states", "program": "our DFT code", "known_error": "In our tests on 61 crystals, our DFT code and VASP agreed within 0.05 eV on a centre and 1 point on a share nine times in ten, but another choice of orbitals often changes a share by 10 to 60% of itself, and typically moves a centre by 0.1 eV, or by 0.3 for an early metal's d and 0.7 for a metal's p."}, "notes": ["Our DFT code projects the states on free atoms' orbitals, made orthogonal by Löwdin's method, and our own script averages over energy, so counts and shares are approximate.", "A shell's centre is the mean energy of the middle 80% of its filled states, over all its element's atoms, and its marks are the means around their 10% and 90% points. Its count includes its share of the bonds, so a formally empty shell has one too.", "Energies are from the valence-band top, and states are counted down to −12 eV, or −17 for C 2p and S 3p. A shell may have gaps between its marks, so its centre is a mean and needn't be a level. Weight in a distant band can pull a mark far out, and the centre too.", "The shares of the highest filled and the lowest empty state are means over any states that are degenerate with them. Those within 0.3 eV can differ, since a flatter band nearby can outweigh that state.", "The rest of the states lies in shells that aren't named, such as most elements' outer s, or in no orbital, as between the atoms.", "The remaining notes are on the crystal's structure and ground state.", "In a crystal of molecules, the gap in r²SCAN+rVV10 was typically 35 to 45% narrower than by G₀W₀ in our tests."], "values": {"filled_shells": {"C 2p": {"electrons_per_atom": 3.2, "centre_eV": -5.38, "lower_mark_eV": null, "upper_mark_eV": -2.1}, "H 1s": {"electrons_per_atom": 0.7, "centre_eV": -5.3, "lower_mark_eV": -10.0, "upper_mark_eV": -2.7}, "S 3p": {"electrons_per_atom": 3.9, "centre_eV": -3.82, "lower_mark_eV": -8.4, "upper_mark_eV": -0.9}}, "shares_within_0.3_eV_of_the_valence_band_top_percent": {"C 2p": 94, "H 1s": 3, "S 3p": 2, "the rest": 1}, "shares_within_0.3_eV_of_the_conduction_band_bottom_percent": {"C 2p": 87, "S 3p": 6, "H 1s": 3, "the rest": 4}, "shares_of_the_highest_filled_state_percent": {"C 2p": 91, "S 3p": 6, "H 1s": 2, "the rest": 1}, "shares_of_the_lowest_empty_state_percent": {"C 2p": 85, "S 3p": 8, "H 1s": 3, "the rest": 4}}, "structure": {"cell": {"a": 6.567, "b": 9.142, "c": 10.194, "alpha": 76.42, "beta": 76.09, "gamma": 71.35}, "sites": [["C", "2i", 0.009, 0.2128, 0.0318], ["C", "2i", 0.0296, 0.7832, 0.506], ["C", "2i", 0.0788, 0.4555, 0.0423], ["C", "2i", 0.1199, 0.2904, 0.0767], ["C", "2i", 0.1324, 0.615, 0.5694], ["C", "2i", 0.1469, 0.7003, 0.0506], ["C", "2i", 0.1448, 0.2013, 0.5755], ["C", "2i", 0.1919, 0.537, 0.0897], ["C", "2i", 0.2364, 0.0336, 0.645], ["C", "2i", 0.3077, 0.6003, 0.65], ["C", "2i", 0.3533, 0.4761, 0.1755], ["C", "2i", 0.3956, 0.0179, 0.7375], ["C", "2i", 0.4021, 0.4317, 0.7165], ["C", "2i", 0.43, 0.5874, 0.2001], ["H", "2i", 0.0047, 0.5658, 0.6375], ["H", "2i", 0.0407, 0.1448, 0.4131], ["H", "2i", 0.0414, 0.0867, 0.0604], ["H", "2i", 0.075, 0.277, 0.6536], ["H", "2i", 0.0997, 0.9893, 0.7057], ["H", "2i", 0.1575, 0.8326, 0.4378], ["H", "2i", 0.2019, 0.5434, 0.4882], ["H", "2i", 0.2407, 0.2239, 0.1403], ["H", "2i", 0.2382, 0.674, 0.7294], ["H", "2i", 0.2778, 0.2451, 0.5074], ["H", "2i", 0.2691, 0.386, 0.7818], ["H", "2i", 0.3157, 0.9586, 0.567], ["H", "2i", 0.3217, 0.0947, 0.8141], ["H", "2i", 0.4123, 0.3534, 0.2178], ["H", "2i", 0.4394, 0.6454, 0.5821], ["H", "2i", 0.4442, 0.8982, 0.7932], ["H", "2i", 0.4732, 0.3574, 0.6374], ["H", "2i", 0.4562, 0.9516, 0.3212], ["S", "2i", 0.3069, 0.7728, 0.1169]], "relaxed_in": "r²SCAN+rVV10", "starting_structure": "a measured one from the Crystallography Open Database"}, "ground_state": {"method": "r²SCAN+rVV10", "program": "our DFT code", "energy_above_hull_meV_per_atom": 76, "magnetic_order": "none"}, "notes_on_the_results": {"notes": ["Part of C 2p lies far down, among the s bands, which pull its lower mark down to −11.2 eV, so that isn't given as a value."]}, "run_times": {"this_property": ["Our DFT code, r²SCAN+rVV10 single point with density of states (66 atoms, 36 k-points, 378-point k-mesh for the density of states): 89 s on 16 vCPUs (AMD EPYC)."]}}